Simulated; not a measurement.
{"property": "how strain changes a point defect's energies", "host": "hcp Ru", "formula": "Ru", "defect": "W on a site of Ru", "symbol": "W_Ru", "method": "Plane-wave PAW DFT, in a supercell of 96 sites with 6×6×6 k-points, Methfessel–Paxton smearing of 0.2 eV and the defect's own symmetry, at 0 K and without vibrations, dispersion or spin–orbit coupling. It started on that site and was rattled and relaxed, and no other site was searched. PBEsol relaxed the atoms to 0.005 eV/Å without strain, and to 0.01 at each strain of the series. r²SCAN and RPBE each moved the atoms again, without strain. Each method has its own lattice and elastic constants, and its cutoff's middle is 390 eV in PBEsol, 450 eV in r²SCAN and 390 eV in RPBE. Each relaxed cell was searched for lower electronic states of that symmetry. A strained one starts from the unstrained structure and magnetic order, so another form may come lower under strain. Dipoles come from the stress less the perfect supercell's, averaged over the defect's own symmetry.", "known_error": "On about 4×4×4 k-points the main method (PBEsol, or RPBE in Fe, Co and Ni) missed 63 measured volumes of solutes and vacancies in elemental metals by just over 25% of their mean size on average, with every clear sign right, which narrowly fails a mark that was set beforehand. It was worst in iron and for both vacancies that were checked, whose contractions came out about twice the measured ones. No compound was checked. The series' departures from straight lines depend on the k-mesh, and are unsure.", "definitions": "Strain and stress are positive in tension. The conventional cell's a lies along x and its b in the plane of x and y, and tensors are listed as xx, yy, zz, yz, xz and xy. The elastic dipole is minus the formation energy's slope in the strain, with the atoms' chemical potentials fixed. The relaxation volume is that energy's slope in the pressure, where 1 Å³ is 6.24 meV/GPa. It's the crystal's change of volume at a fixed number of sites. An atom's listed neighbours are only its nearest, and may leave out bonds that are over about a tenth longer. Under biaxial strain the crystal is a film on the named plane with a free face, and under uniaxial stress a bar along the named direction with free sides, both by linear elasticity.", "notes": ["In this host the slopes under biaxial strain or uniaxial stress may depend on the k-mesh. In three of eight repeats on a finer k-mesh in non-cubic metals, a single defect's slope under biaxial strain or uniaxial stress moved by 12 to 17%, while its volume held."], "host_crystal": {"space_group": "P6_3/mmc", "a_b_c_Å": {"PBEsol": [2.691, 2.691, 4.247], "r²SCAN": [2.704, 2.704, 4.262], "RPBE": [2.734, 2.734, 4.312]}, "volume_per_atom_Å3": {"PBEsol": 13.32, "r²SCAN": 13.49, "RPBE": 13.96}, "bulk_modulus_GPa": {"PBEsol": 347, "r²SCAN": 338, "RPBE": 296}, "elastic_constants_in_PBEsol_GPa": {"C11": 630, "C12": 203, "C13": 189, "C33": 711, "C44": 209, "C66": 214}}, "structure_in_PBEsol": {"point_group_within_0.04_Å": "-6m2", "in_words": "One W has 12 Ru at 2.64 to 2.71 Å, and lies on a site of Ru, which in the perfect crystal has 12 neighbours at a mean 2.66 Å.", "nearest_atoms_Å": ["W 0.00 0.00 0.00", "Ru 1.35 -0.78 2.13", "Ru 1.35 -0.78 -2.13", "Ru 0.00 1.56 2.13", "Ru -1.35 -0.78 2.13", "Ru 0.00 1.56 -2.13", "Ru -1.35 -0.78 -2.13", "Ru -1.36 2.34 0.00", "Ru -2.71 0.01 0.00", "Ru 1.35 -2.35 0.00", "Ru 2.71 0.01 0.00", "Ru -1.35 -2.35 0.00", "Ru 1.36 2.34 0.00"]}, "Bader_charges_and_volumes_in_PBEsol": "W +0.83 e and 12.8 Å³", "elastic_dipole_eV": {"PBEsol": [4.7, 4.7, 5.8, 0.0, 0.0, 0.0], "r²SCAN": [4.5, 4.5, 5.8, 0.0, 0.0, 0.0], "RPBE": [4.0, 4.0, 5.0, 0.0, 0.0, 0.0]}, "relaxation_volume_Å3": {"PBEsol": 2.3, "r²SCAN": 2.3, "RPBE": 2.3}, "slopes_of_the_formation_energy": {"meV_per_%_of_biaxial_strain": {"(0 0 1)": {"PBEsol": -62, "r²SCAN": -60, "RPBE": -54}}, "meV_per_%_of_strain_under_uniaxial_stress": {"[1 0 0]": {"PBEsol": -23, "r²SCAN": -22, "RPBE": -20}}}, "agreement_of_the_methods": "Each of the defect's volumes and slopes has 3 methods. Of the 3 that aren't close to zero, they agree on every sign, and their range is a median 13% of the largest size.", "series_in_PBEsol": {"hydrostatic_pressure": {"volume_change_%": [-1.5, 0.0, 1.5], "pressure_GPa": [5.41, 0.0, -5.01], "defect": {"change_in_formation_energy_meV": [77, 0, -73], "mean_distance_from_W_to_its_12_nearest_Ru_Å": [2.662, 2.675, 2.689]}}, "biaxial_strain_on_(0 0 1)": {"strain_%": [-2.0, -1.0, 0.0, 1.0, 2.0], "stress_GPa": [-16.55, -7.79, 0.0, 6.87, 12.88], "volume_change_per_unit_strain": 1.47, "defect": {"change_in_formation_energy_meV": [140, 66, 0, -60, -118], "mean_distance_from_W_to_its_12_nearest_Ru_Å": [2.649, 2.662, 2.675, 2.688, 2.702]}}, "uniaxial_stress_along_[1 0 0]": {"strain_%": [-1.0, 0.0, 1.0], "stress_GPa": [-5.65, 0.0, 5.15], "volume_change_per_unit_strain": 0.54, "defect": {"change_in_formation_energy_meV": [23, 0, -23], "mean_distance_from_W_to_its_12_nearest_Ru_Å": [2.67, 2.675, 2.68]}}}, "run_times": ["PBEsol relaxation, in the DFT code (96 atoms): 24 s on 32 vCPUs (AMD EPYC).", "PBEsol relaxation and search for lower states of the perfect supercell, in the DFT code (96 atoms): 78 s on 32 vCPUs (AMD EPYC).", "PBEsol relaxation and search for lower states, in the DFT code (96 atoms): 252 s on 32 vCPUs (AMD EPYC).", "PBEsol relaxations and searches for lower states under strain of the perfect supercell, in the DFT code, 3 runs (96 atoms): 152 to 347 s each on 32 vCPUs (AMD EPYC).", "PBEsol relaxations and searches for lower states under strain, in the DFT code, 3 runs (96 atoms): 490 to 958 s each on 32 vCPUs (AMD EPYC).", "r²SCAN relaxation and search for lower states of the perfect supercell, in the DFT code (96 atoms): 107 s on 32 vCPUs (AMD EPYC).", "r²SCAN relaxation and search for lower states, in the DFT code (96 atoms): 730 s on 32 vCPUs (Intel Xeon).", "RPBE relaxation and search for lower states of the perfect supercell, in the DFT code (96 atoms): 71 s on 32 vCPUs (AMD EPYC).", "RPBE relaxation and search for lower states, in the DFT code (96 atoms): 329 s on 32 vCPUs (AMD EPYC)."]}